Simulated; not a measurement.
{"formula": "Rb2CrCl4F2", "space_group": "Fmmm", "property": "relaxed structure and formation energy", "method": {"name": "r²SCAN+U+rVV10 (U = 1 eV on Cr)", "program": "dft", "known_error": "On oxides and halides with a U in our tests, it missed measured formation enthalpies by 0.03 eV per atom and volumes by 2% on average. Its competing phases and elements may have used any of our builds. Put on one zero, their energies agreed within 0.13 meV per atom in nine of ten, but about one magnetic run in fifty ended in another state."}, "notes": ["A learned potential took the relaxation's first steps, and DFT finished it. No distortion of lower symmetry was looked for, except any that an order of spins or orbitals brings, so the crystal may be unstable against one.", "The hull is built from a list of measured and predicted phases of these elements, in the same method. Most of those were relaxed by a learned potential and then loosely by DFT, which in a few left the potential's cell as it was.", "The energies of the metals with a U, and of O₂, F₂ and Cl₂, each have a shift that is fitted to measured formation enthalpies.", "In our tests on fluorides of Cr and Co, the method favoured the metal's higher valence by about 0.2 eV per metal atom, which bears on the energy above the hull.", "A label such as Cl1 counts that element's sites, in the structure's order.", "The formation energy is relative to bcc Rb, Cr's fitted energy, Cl₂'s fitted energy and F₂'s fitted energy.", "Our list of phases has no other structure of this formula, so none was compared.", "Its gap is called direct or indirect in the zone of the magnetic cell, which is twice as large as the crystal's primitive cell and folds its bands.", "In our tests on five chlorides and bromides, the gap in r²SCAN with a U was up to 1.5 eV too narrow. We have tested no fluoride, whose gap may be several eV too narrow.", "r²SCAN+U+rVV10 can choose the wrong magnetic order, or give one to a crystal that really has none.", "With a U, an order of the d orbitals can distort a crystal far more than it really does."], "caution": "Some of these results are doubtful; see the notes after them.", "structure": {"cell": {"a": 9.186, "b": 9.557, "c": 9.865}, "sites": [["Rb", "8f", 0.25, 0.25, 0.25], ["Cr", "4a", 0, 0, 0], ["Cl", "8h", 0, 0.2407, 0], ["Cl", "8i", 0, 0, 0.2364], ["F", "8g", 0.1947, 0, 0]], "relaxed_in": "r²SCAN+U+rVV10 (U = 1 eV on Cr)", "before_relaxation": {"source": "a calculated one, made by putting other elements into a structure from the Materials Project or the Crystallography Open Database and relaxing it with the learned potential PET-OMat", "space_group": "I4/mmm", "cell": {"a": 7.137, "c": 9.676}, "sites": [["Rb", "4d", 0, 0.5, 0.25], ["Cr", "2a", 0, 0, 0], ["Cl", "8h", 0.2311, 0.2311, 0], ["F", "4e", 0, 0, 0.1878]]}}, "values": {"formation_energy_eV_per_atom": -2.075, "energy_above_hull_meV_per_atom": 75, "band_gap_eV": 0.62, "gap_is_direct": true, "least_direct_gap_eV": 0.62, "density_g_per_cm3": 3.09, "volume_Å3_per_atom": 24.06, "magnetic_order": "antiferromagnetic", "kind_of_order_is_decided_in_this_method": true, "net_moment_μB_per_formula_unit": 0.0, "dimensions_of_bonding": 3, "is_polar": false, "nearest_neighbours_Å": {"Cr–F": 1.79, "Cr–Cl": 2.3, "Rb–Cl": 3.32}, "neighbours": {"Rb": "8 Cl (4 at 3.32 and 4 at 3.37 Å) and 4 F at 3.47 Å [RbCl₈F₄ cuboctahedron]", "Cr": "2 F at 1.79 Å (180° apart) and 4 Cl (2 at 2.30 and 2 at 2.33 Å) [CrF₂Cl₄ octahedron]", "Cl1": "1 Cr at 2.30 Å and 4 Rb at 3.37 Å", "Cl2": "1 Cr at 2.33 Å and 4 Rb at 3.32 Å", "F": "1 Cr at 1.79 Å and 4 Rb at 3.47 Å"}, "lowest_mixture_of_other_formulas": [{"formula": "Rb3Cr2Cl9", "space_group": "P6_3/mmc", "share_of_atoms": 0.432, "formation_energy_eV_per_atom": -1.846, "structure_is_by_analogy": true}, {"formula": "Rb2CrF5", "space_group": "Pnma", "share_of_atoms": 0.272, "formation_energy_eV_per_atom": -3.146, "structure_is_from": "the Materials Project"}, {"formula": "RbCl3", "space_group": "Pnma", "share_of_atoms": 0.222, "formation_energy_eV_per_atom": -1.216, "structure_is_by_analogy": true}, {"formula": "Rb2Cr5F17", "space_group": "Cmcm", "share_of_atoms": 0.074, "formation_energy_eV_per_atom": -3.082, "structure_is_from": "the Materials Project"}], "energy_above_that_mixture_meV_per_atom": 75}, "notes_on_the_results": {"notes": ["The crystal's relaxation began in space group I4/mmm with 9 atoms in the primitive cell, and didn't keep that symmetry.", "Occupations of the d shells' natural orbitals, out of 1 for each spin, with U = 1 eV on Cr: Cr, majority 0.98, 0.97, 0.49, 0.38, 0.29 and minority 0.37, 0.31, 0.19, 0.14, 0.13.", "The electrons with a U may settle in several states, and this is the lowest that a search found in this cell. The orbitals with a U have less symmetry than the starting structure, and the atoms were free to follow."]}, "run_times": {"relaxation_and_ground_state": ["r²SCAN+U+rVV10 single point (9 atoms, 75 k-points, spin-polarised): 49 s on 4 vCPUs (Intel Xeon).", "r²SCAN+U+rVV10 search for the lowest filling of the orbitals, 3 runs (spin-polarised, light settings): from 35 s (18 atoms, 8 k-points) to 3.5 min (9 atoms, 16 k-points) on 4 vCPUs (Intel Xeon), summing to 5.9 min.", "r²SCAN+U+rVV10 single point, 10 runs: from 13 s (9 atoms, 105 k-points, light settings) to 25 s (9 atoms, 128 k-points, spin-polarised, light settings) on 4 vCPUs (Intel Xeon), summing to 3.4 min.", "r²SCAN+U+rVV10 single point, 6 runs (spin-polarised): from 11 s (18 atoms, 60 k-points, light settings) to 29 s (18 atoms, 108 k-points) on 16 vCPUs (Intel Xeon), summing to 97 s.", "r²SCAN+U+rVV10 relaxation, 4 runs (9 atoms, spin-polarised): from 13 s (75 k-points, 5 steps) to 21 s (105 k-points, 6 steps) on 16 vCPUs (Intel Xeon), summing to 66 s.", "r²SCAN+U+rVV10 single point with band energies, 2 runs (18 atoms, 108 k-points, spin-polarised): 19 s (bands at 8 k-points) and 30 s (bands at 56 k-points) on 16 vCPUs (Intel Xeon).", "Together these used 97 vCPU-minutes."]}}